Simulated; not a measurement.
{"material": "monolayer WSSe (S side down) on Mo(100)", "family": "contacts to monolayer semiconductors", "design": {"channel": "S-down-WSSe", "contact": "Mo", "face": "(100)"}, "system": "monolayer WSSe (S side down) on Mo(100)", "channel": "WSSe (S side down)", "contact": "Mo", "contact_structure": "bcc", "contact_face": "(100)", "method": "One unstrained sheet on a slab of the contact, relaxed in r²SCAN+rVV10 by our DFT code, with 0.1 eV of Gaussian smearing, from a structure that the learned potential PET-MAD had chosen and relaxed. The free sheet's HSE06 band edges, with spin–orbit shifts from r²SCAN in VASP, are placed by the electrostatic potential at the sheet's innermost atoms. The values are the cells' weighted mean.", "check_against_measurements": {"summary": "Against published spectra of 18 monolayers on clean conductors (such as those of Bruix et al.), hole barriers were 0.20 eV off (root mean square, and 0.64 at worst), and the change from one channel to another 0.13 eV off, while three monolayer transistors' electron barriers (Xing et al. and Liu et al.) were 0.16 to 0.63 eV under the calculated ones. The change from one contact to another is much less sure: in those spectra it was 0.23 eV off, no better than predicting no change (0.20), and in devices, mostly of thicker flakes that were calculated as one sheet, it was 0.34 eV off against 0.42, a gain that rests on one laboratory's series, with only 5 of 14 large calculated changes measured at half their size or more. One more measured contact gave no result, as its relaxation didn't settle. A later comparison, with one spectrum each of MoSSe, WSSe, PtTe₂, phosphorene, arsenene and PbI₂ (such as that of Sakano et al.), was worse: their hole barriers were 0.38 eV off (0.73 for phosphorene), and a change of channel 0.41 eV, against 0.73 for predicting none. Beyond those, only the dichalcogenides of Mo and W, PtSe₂, InSe and GaSe were compared. The other properties, the metallic compounds and most of the other contacts weren't.", "properties": {"electron barrier": {"bar": "missed, with an error of 0.23 eV in a change of contact in spectra, against 0.20 for predicting no change, though it met the bar in devices and, over all the spectra, for a change of channel", "least_change_taken_as_resolved": "0.45 eV"}, "hole barrier": {"bar": "missed, with an error of 0.23 eV in a change of contact in spectra, against 0.20 for predicting no change, though it met the bar in devices and, over all the spectra, for a change of channel", "least_change_taken_as_resolved": "0.45 eV"}}, "failed": {"a barrier's change between two contacts, against spectra": "an error in a change of 0.23 eV, against a bar of 0.40 and 0.20 for predicting no change, though it beat that against devices"}}, "limits": "This is an ideal, clean and static contact to an undoped sheet, unlike a metal that is evaporated straight onto one. The free sheet's edges are moved rigidly, which leaves out the contact's screening of the gap and the mixing of their states. Barriers read from transistors can be far lower. Only pure Fe, Co and Ni have spin, and no charge density wave is looked for, though a contact's free top layer can relax into one. The sheet can shift one thin slab's work function by up to about 0.3 eV.", "notes": ["its edges are moved with the potential at its middle, so once carriers enter a band that lies on one side, the barriers can be off by about 0.3 eV"], "caution": "Some of these results are doubtful; see the notes after them.", "definitions": "The electron barrier is the sheet's conduction edge less the Fermi level, and the hole barrier the Fermi level less its valence edge. The spacing is between the two facing planes of atoms. The work of separation parts the two without letting either relax.", "free_sheet": {"structure": "Janus 2H", "lattice_A": [3.233, 3.233], "ionisation_energy_eV": 5.964, "electron_affinity_eV": 4.034}, "values": {"electron_barrier_eV": 0.535, "hole_barrier_eV": 1.395, "work_function_of_slab_underside_eV": 3.91, "vacuum_level_change_on_adding_sheet_eV": -0.088, "rigid_work_of_separation_J_per_m2": 1.844, "spacing_between_outer_planes_A": 2.199}, "cells": [{"contact_thickness": "6 planes", "contact_strains": [0.0284, -0.0284], "area_A2": 108.62, "weight": 0.5, "values": {"electron_barrier_eV": 0.506, "hole_barrier_eV": 1.424, "work_function_of_slab_underside_eV": 3.872, "vacuum_level_change_on_adding_sheet_eV": -0.072, "rigid_work_of_separation_J_per_m2": 1.821, "spacing_between_outer_planes_A": 2.229}, "largest_force_eV_per_A": 0.031, "structure_from_learned_potential": {"cell_A": [[-9.699, 0.0, 0.0], [3.233, -11.199, 0.0], [0.0, 0.0, 27.231]], "symbols": ["W", "S", "Se", "W", "S", "Se", "W", "S", "Se", "W", "S", "Se", "W", "S", "Se", "W", "S", "Se", "W", "S", "Se", "W", "S", "Se", "W", "S", "Se", "W", "S", "Se", "W", "S", "Se", "W", "S", "Se", "Mo", "Mo", "Mo", "Mo", "Mo", "Mo", "Mo", "Mo", "Mo", "Mo", "Mo", "Mo", "Mo", "Mo", "Mo", "Mo", "Mo", "Mo", "Mo", "Mo", "Mo", "Mo", "Mo", "Mo", "Mo", "Mo", "Mo", "Mo", "Mo", "Mo", "Mo", "Mo", "Mo", "Mo", "Mo", "Mo", "Mo", "Mo", "Mo", "Mo", "Mo", "Mo", "Mo", "Mo", "Mo", "Mo", "Mo", "Mo", "Mo", "Mo", "Mo", "Mo", "Mo", "Mo", "Mo", "Mo", "Mo", "Mo", "Mo", "Mo", "Mo", "Mo", "Mo", "Mo", "Mo", "Mo"], "positions_A": [[-13.098, -8.674, 18.484], [-13.056, -6.811, 16.902], [-13.074, -6.789, 20.142], [-14.706, -5.878, 18.451], [-14.704, -3.997, 16.934], [-14.698, -4.046, 20.193], [-16.303, -3.087, 18.509], [-16.333, -1.197, 16.998], [-16.348, -1.213, 20.213], [-9.894, -8.67, 18.508], [-9.822, -6.864, 16.877], [-9.856, -6.795, 20.175], [-11.438, -5.875, 18.437], [-11.469, -3.968, 16.917], [-11.454, -4.027, 20.16], [-13.096, -3.088, 18.5], [-13.132, -1.205, 16.985], [-13.106, -1.237, 20.231], [-14.721, -0.268, 18.54], [-14.72, 1.561, 16.961], [-14.736, 1.612, 20.221], [-6.654, -8.693, 18.49], [-6.614, -6.884, 16.89], [-6.619, -6.815, 20.165], [-8.235, -5.906, 18.463], [-8.212, -4.006, 16.96], [-8.243, -4.033, 20.165], [-9.852, -3.054, 18.473], [-9.878, -1.157, 16.934], [-9.86, -1.223, 20.213], [-11.496, -0.309, 18.531], [-11.543, 1.539, 16.988], [-11.501, 1.586, 20.207], [-8.27, -0.256, 18.514], [-8.275, 1.62, 16.932], [-8.257, 1.612, 20.197], [1.107, -7.031, 14.677], [0.45, -10.097, 14.689], [0.036, -0.14, 14.662], [-0.967, -3.146, 14.723], [-1.954, -6.183, 14.85], [-2.583, -9.228, 14.673], [-3.776, -1.932, 14.668], [-4.771, -4.985, 14.686], [-5.599, -8.165, 14.681], [-6.74, -1.033, 14.591], [-7.715, -4.056, 14.601], [2.226, -9.14, 13.231], [-1.901, -1.01, 13.232], [-8.676, -2.041, 13.208], [0.128, -5.098, 13.25], [-0.738, -8.145, 13.259], [-4.831, 0.007, 13.233], [-2.798, -4.09, 13.252], [-3.69, -7.144, 13.258], [-4.552, -10.19, 13.209], [-5.718, -3.05, 13.206], [-6.61, -6.09, 13.21], [0.0, 0.0, 11.552], [-0.882, -3.054, 11.552], [-7.642, -4.072, 11.552], [1.176, -7.127, 11.552], [0.294, -10.181, 11.552], [-3.821, -2.036, 11.552], [-1.763, -6.109, 11.552], [-2.645, -9.163, 11.552], [-6.76, -1.018, 11.552], [-4.702, -5.091, 11.552], [-5.584, -8.145, 11.552], [-8.67, -2.036, 10.055], [0.147, -5.091, 10.055], [-6.613, -6.109, 10.055], [2.204, -9.163, 10.055], [-1.91, -1.018, 10.055], [-2.792, -4.072, 10.055], [-0.735, -8.145, 10.055], [-4.85, 0.0, 10.055], [-5.731, -3.054, 10.055], [-3.674, -7.127, 10.055], [-4.556, -10.181, 10.055], [-7.642, -4.072, 8.359], [1.176, -7.127, 8.359], [-5.584, -8.145, 8.359], [0.0, 0.0, 8.359], [-0.882, -3.054, 8.359], [-1.763, -6.109, 8.359], [0.294, -10.181, 8.359], [-3.821, -2.036, 8.359], [-4.702, -5.091, 8.359], [-2.645, -9.163, 8.359], [-6.76, -1.018, 8.359], [-6.613, -6.109, 7.0], [2.204, -9.163, 7.0], [-4.556, -10.181, 7.0], [-8.67, -2.036, 7.0], [0.147, -5.091, 7.0], [-0.735, -8.145, 7.0], [-1.91, -1.018, 7.0], [-2.792, -4.072, 7.0], [-3.674, -7.127, 7.0], [-4.85, 0.0, 7.0], [-5.731, -3.054, 7.0]]}, "structure_after_dft": {"cell_A": [[-9.699, 0.0, 0.0], [3.233, -11.199, 0.0], [0.0, 0.0, 27.231]], "symbols": ["W", "S", "Se", "W", "S", "Se", "W", "S", "Se", "W", "S", "Se", "W", "S", "Se", "W", "S", "Se", "W", "S", "Se", "W", "S", "Se", "W", "S", "Se", "W", "S", "Se", "W", "S", "Se", "W", "S", "Se", "Mo", "Mo", "Mo", "Mo", "Mo", "Mo", "Mo", "Mo", "Mo", "Mo", "Mo", "Mo", "Mo", "Mo", "Mo", "Mo", "Mo", "Mo", "Mo", "Mo", "Mo", "Mo", "Mo", "Mo", "Mo", "Mo", "Mo", "Mo", "Mo", "Mo", "Mo", "Mo", "Mo", "Mo", "Mo", "Mo", "Mo", "Mo", "Mo", "Mo", "Mo", "Mo", "Mo", "Mo", "Mo", "Mo", "Mo", "Mo", "Mo", "Mo", "Mo", "Mo", "Mo", "Mo", "Mo", "Mo", "Mo", "Mo", "Mo", "Mo", "Mo", "Mo", "Mo", "Mo", "Mo", "Mo"], "positions_A": [[-13.11, -8.648, 18.471], [-13.049, -6.787, 16.859], [-13.06, -6.758, 20.122], [-14.701, -5.878, 18.43], [-14.692, -3.99, 16.903], [-14.701, -4.036, 20.17], [-16.288, -3.07, 18.483], [-16.32, -1.165, 16.971], [-16.356, -1.199, 20.19], [-9.912, -8.662, 18.483], [-9.832, -6.875, 16.823], [-9.849, -6.774, 20.127], [-11.429, -5.844, 18.405], [-11.479, -3.944, 16.859], [-11.441, -4.008, 20.131], [-13.089, -3.077, 18.487], [-13.14, -1.201, 16.946], [-13.112, -1.225, 20.218], [-14.72, -0.257, 18.524], [-14.742, 1.574, 16.937], [-14.747, 1.625, 20.201], [-6.654, -8.676, 18.448], [-6.585, -6.884, 16.804], [-6.62, -6.806, 20.127], [-8.219, -5.913, 18.411], [-8.179, -3.994, 16.925], [-8.249, -4.027, 20.109], [-9.851, -3.037, 18.42], [-9.872, -1.111, 16.9], [-9.853, -1.214, 20.17], [-11.504, -0.306, 18.509], [-11.555, 1.545, 16.939], [-11.502, 1.599, 20.168], [-8.266, -0.218, 18.488], [-8.27, 1.647, 16.87], [-8.269, 1.64, 20.174], [1.107, -7.032, 14.654], [0.486, -10.073, 14.664], [0.005, -0.18, 14.641], [-0.965, -3.159, 14.691], [-1.938, -6.21, 14.841], [-2.553, -9.272, 14.638], [-3.78, -1.905, 14.64], [-4.76, -4.974, 14.671], [-5.588, -8.141, 14.688], [-6.747, -1.042, 14.607], [-7.713, -4.04, 14.592], [2.238, -9.141, 13.211], [-1.902, -1.013, 13.21], [-8.674, -2.049, 13.196], [0.121, -5.095, 13.229], [-0.724, -8.15, 13.231], [-4.826, 0.005, 13.219], [-2.807, -4.077, 13.233], [-3.691, -7.158, 13.24], [-4.546, -10.213, 13.218], [-5.724, -3.048, 13.208], [-6.622, -6.08, 13.211], [0.0, 0.0, 11.57], [-0.882, -3.054, 11.57], [-7.642, -4.072, 11.57], [1.176, -7.127, 11.57], [0.294, -10.181, 11.57], [-3.821, -2.036, 11.57], [-1.763, -6.109, 11.57], [-2.645, -9.163, 11.57], [-6.76, -1.018, 11.57], [-4.702, -5.091, 11.57], [-5.584, -8.145, 11.57], [-8.67, -2.036, 10.069], [0.147, -5.091, 10.069], [-6.613, -6.109, 10.069], [2.204, -9.163, 10.069], [-1.91, -1.018, 10.069], [-2.792, -4.072, 10.069], [-0.735, -8.145, 10.069], [-4.85, 0.0, 10.069], [-5.731, -3.054, 10.069], [-3.674, -7.127, 10.069], [-4.556, -10.181, 10.069], [-7.642, -4.072, 8.415], [1.176, -7.127, 8.415], [-5.584, -8.145, 8.415], [0.0, 0.0, 8.415], [-0.882, -3.054, 8.415], [-1.763, -6.109, 8.415], [0.294, -10.181, 8.415], [-3.821, -2.036, 8.415], [-4.702, -5.091, 8.415], [-2.645, -9.163, 8.415], [-6.76, -1.018, 8.415], [-6.613, -6.109, 7.044], [2.204, -9.163, 7.044], [-4.556, -10.181, 7.044], [-8.67, -2.036, 7.044], [0.147, -5.091, 7.044], [-0.735, -8.145, 7.044], [-1.91, -1.018, 7.044], [-2.792, -4.072, 7.044], [-3.674, -7.127, 7.044], [-4.85, 0.0, 7.044], [-5.731, -3.054, 7.044]]}}, {"contact_thickness": "7 planes", "contact_strains": [0.0284, -0.0284], "area_A2": 108.62, "weight": 0.5, "values": {"electron_barrier_eV": 0.565, "hole_barrier_eV": 1.365, "work_function_of_slab_underside_eV": 3.949, "vacuum_level_change_on_adding_sheet_eV": -0.105, "rigid_work_of_separation_J_per_m2": 1.867, "spacing_between_outer_planes_A": 2.168}, "largest_force_eV_per_A": 0.036, "structure_from_learned_potential": {"cell_A": [[-9.699, 0.0, 0.0], [3.233, -11.199, 0.0], [0.0, 0.0, 28.778]], "symbols": ["W", "S", "Se", "W", "S", "Se", "W", "S", "Se", "W", "S", "Se", "W", "S", "Se", "W", "S", "Se", "W", "S", "Se", "W", "S", "Se", "W", "S", "Se", "W", "S", "Se", "W", "S", "Se", "W", "S", "Se", "Mo", "Mo", "Mo", "Mo", "Mo", "Mo", "Mo", "Mo", "Mo", "Mo", "Mo", "Mo", "Mo", "Mo", "Mo", "Mo", "Mo", "Mo", "Mo", "Mo", "Mo", "Mo", "Mo", "Mo", "Mo", "Mo", "Mo", "Mo", "Mo", "Mo", "Mo", "Mo", "Mo", "Mo", "Mo", "Mo", "Mo", "Mo", "Mo", "Mo", "Mo", "Mo", "Mo", "Mo", "Mo", "Mo", "Mo", "Mo", "Mo", "Mo", "Mo", "Mo", "Mo", "Mo", "Mo", "Mo", "Mo", "Mo", "Mo", "Mo", "Mo", "Mo", "Mo", "Mo", "Mo", "Mo", "Mo", "Mo", "Mo", "Mo", "Mo", "Mo", "Mo", "Mo", "Mo", "Mo", "Mo"], "positions_A": [[-10.69, -11.004, 20.054], [-10.638, -9.21, 18.432], [-10.653, -9.116, 21.716], [-12.26, -8.214, 19.992], [-12.243, -6.314, 18.496], [-12.286, -6.34, 21.688], [-13.9, -5.371, 19.988], [-13.927, -3.455, 18.451], [-13.889, -3.558, 21.756], [-7.434, -11.003, 20.016], [-7.416, -9.137, 18.392], [-7.402, -9.106, 21.658], [-9.044, -8.192, 19.993], [-9.03, -6.31, 18.49], [-9.031, -6.358, 21.731], [-10.637, -5.387, 20.047], [-10.654, -3.497, 18.542], [-10.679, -3.529, 21.764], [-12.302, -2.588, 20.063], [-12.346, -0.72, 18.473], [-12.283, -0.712, 21.743], [-4.222, -10.98, 20.062], [-4.144, -9.186, 18.4], [-4.198, -9.087, 21.696], [-5.779, -8.18, 19.947], [-5.837, -6.265, 18.377], [-5.786, -6.35, 21.682], [-7.424, -5.402, 20.042], [-7.449, -3.498, 18.556], [-7.433, -3.549, 21.778], [-9.054, -2.566, 20.098], [-9.039, -0.739, 18.514], [-9.074, -0.687, 21.77], [-5.814, -2.613, 20.09], [-5.854, -0.762, 18.552], [-5.832, -0.72, 21.774], [1.138, -7.061, 16.226], [0.277, -10.148, 16.247], [0.029, -0.042, 16.252], [-0.876, -3.103, 16.173], [-1.84, -6.12, 16.198], [-2.757, -9.093, 16.308], [-3.734, -2.12, 16.284], [-4.776, -5.197, 16.385], [-5.793, -8.191, 16.673], [-6.643, -0.974, 16.239], [-7.606, -4.008, 16.204], [2.199, -9.162, 14.809], [-1.902, -1.014, 14.776], [-8.654, -2.028, 14.782], [0.156, -5.09, 14.76], [-0.738, -8.136, 14.789], [-4.835, 0.021, 14.812], [-2.8, -4.077, 14.795], [-3.7, -7.142, 14.839], [-4.57, -10.179, 14.831], [-5.711, -3.052, 14.815], [-6.604, -6.122, 14.816], [0.0, 0.0, 13.161], [-0.882, -3.054, 13.161], [-7.642, -4.072, 13.161], [1.176, -7.127, 13.161], [0.294, -10.181, 13.161], [-3.821, -2.036, 13.161], [-1.763, -6.109, 13.161], [-2.645, -9.163, 13.161], [-6.76, -1.018, 13.161], [-4.702, -5.091, 13.161], [-5.584, -8.145, 13.161], [-8.67, -2.036, 11.599], [0.147, -5.091, 11.599], [-6.613, -6.109, 11.599], [2.204, -9.163, 11.599], [-1.91, -1.018, 11.599], [-2.792, -4.072, 11.599], [-0.735, -8.145, 11.599], [-4.85, 0.0, 11.599], [-5.731, -3.054, 11.599], [-3.674, -7.127, 11.599], [-4.556, -10.181, 11.599], [-7.642, -4.072, 10.03], [1.176, -7.127, 10.03], [-5.584, -8.145, 10.03], [0.0, 0.0, 10.03], [-0.882, -3.054, 10.03], [-1.763, -6.109, 10.03], [0.294, -10.181, 10.03], [-3.821, -2.036, 10.03], [-4.702, -5.091, 10.03], [-2.645, -9.163, 10.03], [-6.76, -1.018, 10.03], [-6.613, -6.109, 8.371], [2.204, -9.163, 8.371], [-4.556, -10.181, 8.371], [-8.67, -2.036, 8.371], [0.147, -5.091, 8.371], [-0.735, -8.145, 8.371], [-1.91, -1.018, 8.371], [-2.792, -4.072, 8.371], [-3.674, -7.127, 8.371], [-4.85, 0.0, 8.371], [-5.731, -3.054, 8.371], [-5.584, -8.145, 7.0], [0.0, 0.0, 7.0], [-6.76, -1.018, 7.0], [-7.642, -4.072, 7.0], [1.176, -7.127, 7.0], [0.294, -10.181, 7.0], [-0.882, -3.054, 7.0], [-1.763, -6.109, 7.0], [-2.645, -9.163, 7.0], [-3.821, -2.036, 7.0], [-4.702, -5.091, 7.0]]}, "structure_after_dft": {"cell_A": [[-9.699, 0.0, 0.0], [3.233, -11.199, 0.0], [0.0, 0.0, 28.778]], "symbols": ["W", "S", "Se", "W", "S", "Se", "W", "S", "Se", "W", "S", "Se", "W", "S", "Se", "W", "S", "Se", "W", "S", "Se", "W", "S", "Se", "W", "S", "Se", "W", "S", "Se", "W", "S", "Se", "W", "S", "Se", "Mo", "Mo", "Mo", "Mo", "Mo", "Mo", "Mo", "Mo", "Mo", "Mo", "Mo", "Mo", "Mo", "Mo", "Mo", "Mo", "Mo", "Mo", "Mo", "Mo", "Mo", "Mo", "Mo", "Mo", "Mo", "Mo", "Mo", "Mo", "Mo", "Mo", "Mo", "Mo", "Mo", "Mo", "Mo", "Mo", "Mo", "Mo", "Mo", "Mo", "Mo", "Mo", "Mo", "Mo", "Mo", "Mo", "Mo", "Mo", "Mo", "Mo", "Mo", "Mo", "Mo", "Mo", "Mo", "Mo", "Mo", "Mo", "Mo", "Mo", "Mo", "Mo", "Mo", "Mo", "Mo", "Mo", "Mo", "Mo", "Mo", "Mo", "Mo", "Mo", "Mo", "Mo", "Mo", "Mo", "Mo"], "positions_A": [[-10.701, -10.986, 20.021], [-10.628, -9.192, 18.377], [-10.675, -9.087, 21.67], [-12.276, -8.187, 19.947], [-12.241, -6.29, 18.459], [-12.296, -6.309, 21.638], [-13.9, -5.347, 19.935], [-13.943, -3.385, 18.413], [-13.894, -3.534, 21.706], [-7.469, -10.936, 20.011], [-7.457, -9.123, 18.297], [-7.398, -9.06, 21.668], [-9.03, -8.197, 19.981], [-9.016, -6.31, 18.463], [-9.05, -6.33, 21.693], [-10.643, -5.354, 20.002], [-10.647, -3.441, 18.522], [-10.692, -3.503, 21.73], [-12.308, -2.532, 20.034], [-12.344, -0.665, 18.422], [-12.301, -0.674, 21.727], [-4.241, -10.939, 20.043], [-4.173, -9.17, 18.346], [-4.21, -9.043, 21.66], [-5.808, -8.162, 19.925], [-5.84, -6.259, 18.323], [-5.777, -6.324, 21.644], [-7.416, -5.386, 20.019], [-7.45, -3.482, 18.528], [-7.444, -3.531, 21.765], [-9.05, -2.546, 20.079], [-9.069, -0.699, 18.503], [-9.093, -0.662, 21.746], [-5.836, -2.578, 20.071], [-5.876, -0.725, 18.517], [-5.85, -0.687, 21.748], [1.129, -7.032, 16.204], [0.317, -10.151, 16.265], [0.051, -0.098, 16.217], [-0.883, -3.092, 16.177], [-1.805, -6.15, 16.191], [-2.705, -9.125, 16.281], [-3.802, -2.209, 16.261], [-4.742, -5.106, 16.335], [-5.768, -8.192, 16.54], [-6.609, -0.966, 16.216], [-7.62, -3.996, 16.2], [2.197, -9.167, 14.783], [-1.897, -1.038, 14.772], [-8.652, -2.035, 14.768], [0.156, -5.078, 14.751], [-0.739, -8.128, 14.772], [-4.82, 0.022, 14.782], [-2.791, -4.093, 14.767], [-3.696, -7.142, 14.809], [-4.552, -10.193, 14.795], [-5.717, -3.054, 14.772], [-6.619, -6.097, 14.792], [0.0, 0.0, 13.175], [-0.882, -3.054, 13.175], [-7.642, -4.072, 13.175], [1.176, -7.127, 13.175], [0.294, -10.181, 13.175], [-3.821, -2.036, 13.175], [-1.763, -6.109, 13.175], [-2.645, -9.163, 13.175], [-6.76, -1.018, 13.175], [-4.702, -5.091, 13.175], [-5.584, -8.145, 13.175], [-8.67, -2.036, 11.619], [0.147, -5.091, 11.619], [-6.613, -6.109, 11.619], [2.204, -9.163, 11.619], [-1.91, -1.018, 11.619], [-2.792, -4.072, 11.619], [-0.735, -8.145, 11.619], [-4.85, 0.0, 11.619], [-5.731, -3.054, 11.619], [-3.674, -7.127, 11.619], [-4.556, -10.181, 11.619], [-7.642, -4.072, 10.044], [1.176, -7.127, 10.044], [-5.584, -8.145, 10.044], [0.0, 0.0, 10.044], [-0.882, -3.054, 10.044], [-1.763, -6.109, 10.044], [0.294, -10.181, 10.044], [-3.821, -2.036, 10.044], [-4.702, -5.091, 10.044], [-2.645, -9.163, 10.044], [-6.76, -1.018, 10.044], [-6.613, -6.109, 8.436], [2.204, -9.163, 8.436], [-4.556, -10.181, 8.436], [-8.67, -2.036, 8.436], [0.147, -5.091, 8.436], [-0.735, -8.145, 8.436], [-1.91, -1.018, 8.436], [-2.792, -4.072, 8.436], [-3.674, -7.127, 8.436], [-4.85, 0.0, 8.436], [-5.731, -3.054, 8.436], [-5.584, -8.145, 7.047], [0.0, 0.0, 7.047], [-6.76, -1.018, 7.047], [-7.642, -4.072, 7.047], [1.176, -7.127, 7.047], [0.294, -10.181, 7.047], [-0.882, -3.054, 7.047], [-1.763, -6.109, 7.047], [-2.645, -9.163, 7.047], [-3.821, -2.036, 7.047], [-4.702, -5.091, 7.047]]}}], "notes_on_the_results": {"notes": ["the sheet is polar, so its ionisation energy and affinity are those of the side that faces the contact; on the free sheet's far side the vacuum level differs from that side's by −0.71 eV, in r²SCAN", "the sheet is chemically bound, by over 1 J/m², so mixed states may lie in its gap, and the barriers only say where the free sheet's edges would lie"]}, "run_times": ["starting structure from the learned potential PET-MAD, 2 runs (102 to 113 atoms): 90 to 122 s each on 16 vCPUs (AMD EPYC).", "r²SCAN+rVV10 relaxation in our DFT code, 2 runs (102 to 113 atoms): 623 to 719 s each on 60 vCPUs (AMD EPYC).", "r²SCAN+rVV10 single point in our DFT code, 2 runs (102 to 113 atoms): 195 to 329 s each on 60 vCPUs (AMD EPYC).", "r²SCAN+rVV10 single points on the whole and its two parts in our DFT code, 2 runs (102 to 113 atoms): 159 to 177 s each on 60 vCPUs (AMD EPYC)."]}